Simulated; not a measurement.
{"formula": "Ce3ThU2N6", "space_group": "C2/m", "property": "band gap", "method": {"name": "HSE06, without phonons or spin–orbit coupling", "program": "dft", "known_error": "In our tests HSE06 left no gap in two magnets that are measured to have one of about 1 eV or more."}, "notes": ["The calculation keeps the crystal's symmetry, so it could miss a gap that needs orbitals or charges to order, or atoms to pair.", "The remaining notes are on the crystal's structure and ground state.", "r²SCAN leaves the 4f electron of trivalent Ce at the Fermi level, which can make an insulator a metal. A partly filled 4f shell has several states in r²SCAN, and a calculation can end in one that is up to 0.1 eV per atom above the lowest.", "A partly filled 5f shell has several states in r²SCAN, and a calculation can end in one that is up to 0.1 eV per atom above the lowest, with another gap and another ranking of the magnetic orders. In our tests, r²SCAN's volumes for metals with moments on uranium ran from 4% too small to 7% too large. In our tests against measurement, r²SCAN bound U₂N₃ too strongly, by 0.12 to 0.15 eV per atom, though it had UN's formation energy right.", "DFT can miss strong correlation in the 5f bands of uranium, so the real states at the Fermi level may be quite different.", "r²SCAN can give a metal moments that are too large, or that the real one lacks, and can choose the wrong order."], "caution": "Some of these results are doubtful; see the notes after them.", "values": {"band_gap_eV": 0.0}, "structure": {"cell": {"a": 6.189, "b": 10.656, "c": 6.183, "beta": 109.55}, "sites": [["Ce", "2a", 0, 0, 0], ["Ce", "4g", 0, 0.3354, 0], ["Th", "2d", 0, 0.5, 0.5], ["U", "4h", 0, 0.1667, 0.5], ["N", "4i", 0.2216, 0, 0.7175], ["N", "8j", 0.2507, 0.1767, 0.2766]], "relaxed_in": "r²SCAN", "starting_structure": "a calculated one from the Alexandria database"}, "ground_state": {"method": "r²SCAN", "program": "dft", "energy_above_hull_meV_per_atom": 6, "band_gap_eV": 0.0, "band_gap_with_spin_orbit_eV": 0.0, "magnetic_order": "antiferromagnetic", "kind_of_order_is_decided_in_this_method": false}, "notes_on_the_results": {"notes": ["HSE06's state is the lower of two that were found with the d or f orbitals filled differently, by 14 meV per atom.", "The remaining notes are on the crystal's structure and ground state.", "The ground state's moments on uranium are the spins alone, without the orbital moments that spin–orbit coupling brings. The real moments on uranium, and their order, may be quite different, and in many such metals they vanish.", "The magnetic order is undecided, since the lowest states are too close to rank with confidence."]}, "run_times": {"this_property": ["HSE06 single point with band energies, 2 runs (24 atoms, 48 k-points, bands at 11 k-points, spin-polarised): 32 to 78 min each on 32 vCPUs (Intel Xeon).", "PBEsol+U single point, 3 runs (24 atoms, 8 k-points, spin-polarised): 49 s to 8.0 min each on 4 vCPUs (Intel Xeon), summing to 9.7 min.", "PBEsol+U search for the lowest filling of the orbitals (24 atoms, 8 k-points, spin-polarised, light settings): 9.3 min on 4 vCPUs (Intel Xeon).", "Together these used 60 vCPU-hours."]}}